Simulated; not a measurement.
{"formula": "Mn5B6", "space_group": "Cmmm", "property": "optical response and colour of a metal", "method": {"name": "r²SCAN", "program": "dft", "known_error": "In our tests on 21 metals, its reflectance near 633 nm missed the measured one by 4 percentage points in the median, but by 19 to 28 in copper, TiN and AuAl₂, and in an earlier test by 38 in VN."}, "notes": ["The spectrum is that of independent particles, without local fields or spin–orbit coupling. The free electrons' damping isn't calculated, but taken as 0.1 eV. The transitions between bands are smeared by 0.1 eV, and their lifetimes, which would smooth peaks and dips, are left out.", "A reflectance is a flat surface's at normal incidence, and the colour is that of its mirror reflection in daylight. They and ε are means over polarisations. The film is free-standing and has that mean ε, and the sunlight is AM1.5G. The sphere is far smaller than the wavelength, and a value for a range is a mean over photon energy.", "These are the figures of the magnetic order that is given, and can change much with that order. The plasma energy and colour can be far off if the moments are false.", "The lowest plasmon is taken as the first energy at which ε₁ rises through zero with an ε₂ under 2, or under 5 if that zero is sharp.", "The remaining notes are on the crystal's structure and ground state.", "r²SCAN can give a metal moments that are too large, or that the real one lacks, and can choose the wrong order."], "structure": {"cell": {"a": 2.944, "b": 20.538, "c": 2.99}, "sites": [["Mn", "2a", 0, 0, 0], ["Mn", "4i", 0, 0.3827, 0], ["Mn", "4j", 0, 0.1957, 0.5], ["B", "4i", 0, 0.2751, 0], ["B", "4j", 0, 0.0889, 0.5], ["B", "4j", 0, 0.4582, 0.5]], "relaxed_in": "r²SCAN", "starting_structure": "a calculated one, made by putting other elements into a structure from the Materials Project or the Crystallography Open Database and relaxing it with the learned potential PET-OMat"}, "values": {"unscreened_plasma_energy_of_free_electrons_eV": 3.5, "least_unscreened_plasma_energy_over_polarisations_eV": 2.74, "polarisation_of_plasmon_and_onset": "along c", "lowest_plasmon_eV": null, "interband_onset_eV": null, "reflectance_percent": {"450 nm": 48, "550 nm": 51, "633 nm": 53, "650 nm": 53}, "permittivity_at_633_nm": {"ε1": 1.2, "ε2": 20}, "interband_ε2": {"0.5 eV": 65, "0.75 eV": 44, "1 eV": 31, "1.25 eV": 28, "1.5 eV": 24, "2 eV": 19, "3 eV": 14, "5 eV": 8.5}, "colour_CIELAB": {"L*": 77, "a*": 0, "b*": 3, "C*": 3}, "sunlight_absorbed_by_an_opaque_piece_percent": 44, "daylight_through_a_10_nm_film_percent": 24, "width_of_hyperbolic_range_eV": 0.0, "absorption_of_a_small_sphere_in_water_um2_per_um3": {"400 to 700 nm": 15, "700 to 1350 nm": 5.4}, "mean_interband_ε2_from_800_to_2500_nm": 36}, "ground_state": {"method": "r²SCAN", "program": "dft", "energy_above_hull_meV_per_atom": 17, "magnetic_order": "ferromagnetic"}, "notes_on_the_results": {"notes": ["The free electrons' plasma energy is 3.50 eV (3.7 along a, 2.7 along b and 3.9 along c). The plasmon is given for light polarised along c, where the crystal conducts best. That polarisation's ε₁ first rises through zero at 1.13 eV, but with an ε₂ of 29 that is too damped to count as a plasmon. That polarisation has no plasmon up to 24 eV.", "For light polarised along c, the ε₂ of the transitions between bands is already over 1 at 0.3 eV, the lowest energy that is looked at, so no onset is given.", "At 633 nm, by axis, ε is 0.84 + 18i along a, −0.73 + 19i along b and 3.6 + 23i along c. Depending on the polarisation, it reflects 51% along a, 54% along b and 53% along c, a contrast of 3 points.", "The absorption of a small sphere of it in water has no strong, clear peak between 0.5 and 5 eV, but rises to 48 μm² per μm³ by 5 eV. The sphere's plasmon needs ε₁ near −3.5 and a small ε₂.", "From 5.67 eV to 6.97 eV, ε₁ is negative for one polarisation and positive for another, and that is the widest of several such stretches. But to count as hyperbolic it has to be larger in size than ε₂ in both, and no such range is 0.05 eV wide. Within that stretch it comes nearest at 5.92 eV, where ε is 1.9 + 7.4i along a, −0.17 + 8.7i along b and −1.0 + 8.6i along c."]}, "run_times": {"this_property": ["r²SCAN single point with independent-particle optics (11 atoms, 1,040 k-points, 59 empty bands, spin-polarised): 18 min on 16 vCPUs (AMD EPYC)."]}}